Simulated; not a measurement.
{"material": "amorphous Sb₁₀Te₇₅Se₁₅", "nominal_atomic_percent": {"Sb": 10.0, "Se": 15.0, "Te": 75.0}, "how_its_cells_were_made": "A learned potential (a NEP) cooled 6 melts of about 100 atoms (starting temperature 1200 K) at 0.7 to 2.1 K/ps, under 0.3 GPa, and another, PET-MAD, annealed them. VASP, in r²SCAN+rVV10 without spin, then relaxed each glass's atoms and volume at 0 K. The melts were cooled under a load, which was chosen to bring six trial glasses near their measured densities. So fast a quench leaves more disorder than a real glass has, and the composition may really crystallise or unmix.", "cell": "Number 1 of 6. One cell's values scatter about the glass's.", "atoms_in_the_cell": {"Sb": 10, "Se": 15, "Te": 75}, "structure": {"method": "A learned potential's quench, last relaxed in r²SCAN+rVV10 by our DFT code.", "cubic_cell_side_angstrom": 15.221, "positions_angstrom": {"Sb": [[3.56, 12.03, 1.75], [8.9, 3.11, 14.71], [0.96, 12.24, 11.1], [11.37, 13.82, 13.53], [8.46, 6.29, 1.97], [8.88, 2.54, 3.28], [5.26, 4.08, 1.79], [7.05, 10.59, 13.88], [1.9, 6.23, 0.58], [1.55, 14.9, 8.54]], "Se": [[8.96, 12.26, 12.78], [7.15, 4.64, 3.73], [10.34, 4.52, 1.58], [6.68, 5.43, 0.11], [12.73, 11.65, 12.82], [1.29, 12.44, 2.97], [7.67, 1.95, 12.57], [11.1, 8.76, 1.9], [7.44, 1.78, 1.22], [11.08, 1.6, 14.7], [4.07, 2.78, 5.15], [10.37, 13.25, 0.62], [1.57, 12.28, 8.6], [0.46, 4.72, 2.09], [14.19, 15.16, 8.58]], "Te": [[1.35, 3.5, 7.89], [14.33, 9.5, 6.91], [5.77, 11.37, 9.1], [3.35, 4.18, 14.37], [10.08, 3.24, 6.65], [1.22, 8.18, 9.52], [4.14, 2.96, 11.04], [14.55, 15.19, 3.04], [13.49, 13.34, 10.5], [11.02, 1.77, 11.1], [7.71, 14.04, 14.12], [9.15, 0.7, 7.11], [11.08, 9.15, 4.42], [6.37, 13.65, 7.62], [8.27, 6.68, 8.91], [8.01, 10.46, 1.34], [1.84, 1.93, 14.95], [2.29, 10.08, 14.68], [11.84, 5.78, 10.24], [14.71, 2.39, 5.97], [13.0, 3.24, 9.81], [11.54, 9.38, 10.27], [4.54, 12.31, 11.51], [11.04, 0.29, 1.85], [7.69, 13.56, 3.41], [4.22, 0.41, 15.16], [5.25, 8.95, 11.14], [3.66, 6.4, 2.81], [13.55, 5.34, 6.4], [14.13, 3.58, 0.34], [15.17, 10.23, 2.67], [12.05, 5.21, 4.07], [13.36, 7.45, 1.7], [6.59, 4.16, 11.65], [9.55, 6.83, 5.11], [0.28, 7.12, 5.55], [5.85, 8.76, 2.14], [7.41, 8.72, 5.24], [9.82, 11.74, 7.33], [1.53, 1.1, 4.36], [8.96, 10.16, 9.59], [5.48, 6.79, 5.77], [2.95, 12.87, 14.32], [10.06, 5.03, 12.42], [13.97, 5.21, 13.34], [5.56, 6.59, 9.73], [2.59, 9.78, 5.44], [12.93, 2.35, 3.46], [10.37, 13.67, 4.36], [14.09, 8.47, 14.46], [7.07, 0.7, 4.81], [8.4, 3.87, 8.97], [0.66, 4.56, 11.47], [10.19, 7.21, 14.08], [12.13, 8.01, 7.88], [5.85, 3.19, 7.13], [5.94, 14.68, 12.03], [1.88, 0.31, 11.33], [8.02, 8.27, 12.52], [4.78, 11.37, 4.73], [12.56, 11.83, 3.42], [14.33, 0.61, 12.07], [2.55, 4.81, 5.74], [4.18, 14.8, 2.6], [12.56, 11.9, 7.81], [14.28, 11.15, 15.22], [2.48, 6.69, 11.52], [4.74, 8.61, 14.71], [10.54, 14.84, 9.48], [13.6, 13.48, 5.39], [14.15, 14.73, 14.56], [3.93, 8.34, 7.43], [14.82, 9.69, 11.13], [5.19, 1.32, 9.04], [4.12, 13.72, 6.01]]}}, "density": {"method": "The volume that VASP's r²SCAN+rVV10 gave after the learned potential's quench.", "known_error": "It was about 4% under the measured density in 32 chalcogenide glasses and films.", "g_per_cm3": 5.64}, "thermal_conductivity": {"method": "Calculated by the harmonic theory of Allen and Feldman, in r²SCAN+rVV10 without spin, by our plane-wave PAW DFT code. That relaxed the cell's atoms again at its volume, to 0.003 eV/Å, and found its force constants by perturbation theory, at 300 eV and Γ. They were interpolated to 4×4×4 wavevectors. The long-ranged forces of the Born charges are left out in this cell, where the filled and empty levels at that k-point, which may be a defect's, lie within 0.5 eV, and the levels there are smeared by 0.05 eV. A mode's diffusivity sums its couplings to the others by the heat flux, and we gave that sum's delta function a Gaussian's standard deviation of 0.26 meV, which is four spacings of the lower half of the modes. The modes have Bose–Einstein statistics, and the structure is frozen at every temperature. Anharmonicity, the long free paths of sound waves, any electrons' heat and a film's interfaces are left out.", "known_error": "It usually reads low, and it failed its check on changes. For about 35 chalcogenide glasses and films at room temperature, it gave a median of about 0.75 of the measured value, and 0.6 to 1.15 for eight in ten. Most bulk selenides read about 0.7, as did Ge₂Sb₂Te₅, the best-measured film, while one laboratory's films and two Te-rich glasses mostly read high. It followed the changes among bulk Ge–Ga–Se glasses, but among like tellurides it did worse than assuming none. Other temperatures are unchecked, and many such glasses soften or crystallise below 600 K.", "at_300_k_w_per_m_k": 0.138, "along_x_y_and_z_at_300_k_w_per_m_k": [0.14, 0.146, 0.127], "by_temperature_w_per_m_k": {"100 K": 0.13, "150 K": 0.135, "200 K": 0.136, "250 K": 0.137, "300 K": 0.138, "400 K": 0.138, "500 K": 0.138, "600 K": 0.138}}, "notes_on_the_results": {"remarks": ["1 of the 6 melts showed Bragg peaks at first, and ended amorphous only when cooled again, faster."]}, "run_times": ["r²SCAN+rVV10 relaxation, perturbation theory and Allen–Feldman sums in our DFT code (100 atoms): 3,182 s on 16 vCPUs (AMD EPYC)."]}